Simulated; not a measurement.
{"formula": "La3Ir2Ga4", "space_group": "C2/m", "property": "electric field gradients and quadrupole couplings", "method": {"name": "r²SCAN", "program": "dft", "known_error": "These runs use's own PAW data, which differ from the ground state's."}, "notes": ["The gradients are for atoms at rest. Vzz is the tensor's principal value of largest size. A coupling is the size of eQVzz/h, for the isotope's tabulated quadrupole moment Q (Stone, IAEA, INDC(NDS)-0833, 2021). A site's number counts its element's sites in the structure's order.", "Spin–orbit coupling is left out, which can move the gradients at and beside Ir. In our tests it moved some heavy elements' by next to nothing, and Bi's in Bi₂Se₃ by over half."], "caution": "Some of these results are doubtful; see the notes after them.", "structure": {"cell": {"a": 11.559, "b": 4.232, "c": 8.752, "beta": 108.22}, "sites": [["La", "2a", 0, 0, 0], ["La", "4i", 0.3173, 0, 0.3557], ["Ir", "4i", 0.389, 0, 0.7295], ["Ga", "4i", 0.029, 0, 0.3626], ["Ga", "4i", 0.2635, 0, 0.9261]], "relaxed_in": "r²SCAN", "starting_structure": "a calculated one from the Alexandria database"}, "values": {"sites": {"La1": {"Vzz_1e21_V_per_m2": -10.3, "asymmetry": 0.47, "isotope": "139La", "quadrupole_coupling_size_MHz": 51.4, "highest_NQR_line_MHz": 10.8}, "La2": {"Vzz_1e21_V_per_m2": -6.74, "asymmetry": 0.56, "isotope": "139La", "quadrupole_coupling_size_MHz": 33.6, "highest_NQR_line_MHz": 6.96}, "Ir": {"Vzz_1e21_V_per_m2": 38.2, "asymmetry": 0.6, "Vzz_axis": "at 89° to its shortest bond (to Ga)", "isotope": "191Ir", "quadrupole_coupling_size_MHz": 755, "highest_NQR_line_MHz": 399}, "Ga1": {"Vzz_1e21_V_per_m2": 7.91, "asymmetry": 0.58, "isotope": "69Ga", "quadrupole_coupling_size_MHz": 32.7, "highest_NQR_line_MHz": 17.2}, "Ga2": {"Vzz_1e21_V_per_m2": 9.45, "asymmetry": 0.38, "isotope": "69Ga", "quadrupole_coupling_size_MHz": 39.1, "highest_NQR_line_MHz": 20.0}}}, "ground_state": {"method": "r²SCAN", "program": "dft", "energy_above_hull_meV_per_atom": 42, "magnetic_order": "none"}, "notes_on_the_results": {"notes": ["By Löwdin's projections in the DFT code, Ir's d orbitals hold 8.11 electrons, and dxy + dx²−y² − (dxz + dyz)/2 − dz² is −0.10, with z along the axis of Vzz. These counts move charge from anions to cations, so they compare only between sites with like neighbours, and to about 0.03 electron. A positive imbalance makes Vzz more positive, but uneven p orbitals, which aren't counted, often outweigh it.", "The gradient at Ir is less sure than the known error says.", "At La1, La2, Ga1 and Ga2, a coarser mesh of k-points may change the gradient by up to a quarter, or by 0.04 × 10²¹ V/m² where it is small."]}, "run_times": {"this_property": ["r²SCAN single point with electric field gradients (9 atoms, 1,920 k-points): 80 s on 16 vCPUs (Intel Xeon).", "r²SCAN single point with electric field gradients on a coarser k-mesh as a check (9 atoms, 972 k-points): 1.7 min on 4 vCPUs (Intel Xeon).", "r²SCAN single point (9 atoms, 480 k-points): 17 s on 16 vCPUs (AMD EPYC).", "Together these used 33 vCPU-minutes."]}}